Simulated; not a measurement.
{"series": "Loss of guan from M(guan)2 as a radical, in the gas", "what_changes": "the central atom, M", "about": "These values are gathered from the members' own records, and the series may have further members that aren't given here. A pair of members is compared in the methods that have both. The methods disagree on it if two put it in opposite orders, each by more than any stated margin, and it's otherwise too close to tell if one is within that margin. Signs are counted likewise. A percentage is null where the mean size is within the margin. Agreement between methods doesn't show that they're right.", "quantities": [{"quantity": "the reaction's enthalpy at 298 K, in kJ/mol", "methods_and_checks": [{"for": ["Mg(guan)2", "Ca(guan)2", "Sr(guan)2", "Ba(guan)2", "Zn(guan)2", "Ge(guan)2", "Sn(guan)2"], "about": "Single points, in Gaussian bases, on PBE0-D3(BJ) structures, with shared vibrational and spin–orbit terms. CCSD(T) is in a triple-zeta basis, with MP2's correction to quadruple zeta. A member may never have been made. The check that follows covers only the members that are marked as within it. On 36 measured main-group bond enthalpies (nearly all to H, halogens or alkyls, and none of them to Ga or In), ωB97M-V is off by a mean of 10 kJ/mol (3.1%), and passes the marks that were set beforehand."}, {"for": ["Mn(guan)2", "Fe(guan)2", "Ru(guan)2", "Co(guan)2", "Ni(guan)2", "Pd(guan)2", "Pt(guan)2", "Cu(guan)2"], "about": "Single points, in Gaussian bases, on PBE0-D3(BJ) structures, with shared vibrational and spin–orbit terms. CCSD(T) is in a triple-zeta basis, with MP2's correction to quadruple zeta. A member may never have been made. The check that follows covers only the members that are marked as within it. On 30 measured transition metals' bond enthalpies (nearly all to F, Cl or methyl, and none of them to Zr or Hf), ωB97M-V is off by a mean of 18 kJ/mol (4.8%), and passes the marks that were set beforehand."}], "members": [{"member": "Mg(guan)2", "ωB97M-V": 451.0, "PBE0-D3(BJ)": 422.6, "r²SCAN-D4": 413.8, "ωB97M(2)": 434.9}, {"member": "Ca(guan)2", "ωB97M-V": 431.4, "PBE0-D3(BJ)": 405.7, "r²SCAN-D4": 397.4, "ωB97M(2)": 416.2}, {"member": "Sr(guan)2", "ωB97M-V": 403.7, "PBE0-D3(BJ)": 378.7, "r²SCAN-D4": 368.6, "ωB97M(2)": 390.7}, {"member": "Ba(guan)2", "ωB97M-V": 393.6, "PBE0-D3(BJ)": 366.5, "r²SCAN-D4": 355.9, "ωB97M(2)": 378.8}, {"member": "Mn(guan)2", "ωB97M-V": 400.4, "PBE0-D3(BJ)": 375.0, "r²SCAN-D4": 361.1, "ωB97M(2)": 386.0}, {"member": "Fe(guan)2", "note": "In ωB97M-V the broken-symmetry quartet (a mixture of spins, with ⟨S²⟩ = 4.14 in ωB97M-V) of Fe(guan) is only 5 kJ/mol higher, which is too little to be sure of its spin.", "ωB97M-V": 428.8, "PBE0-D3(BJ)": 402.5, "r²SCAN-D4": 395.9, "ωB97M(2)": 418.8}, {"member": "Ru(guan)2", "note": "The methods disagree on the spin of Ru(guan): the quartet is lower in PBE0-D3(BJ) and r²SCAN-D4. Every value is for the doublet.", "ωB97M-V": 440.7, "PBE0-D3(BJ)": 440.1, "r²SCAN-D4": 433.4, "ωB97M(2)": 456.3}, {"member": "Co(guan)2", "note": "The methods disagree on the spin of Co(guan)2: the doublet is lower in ωB97M(2). Every value is for the quartet.", "ωB97M-V": 413.1, "PBE0-D3(BJ)": 407.3, "r²SCAN-D4": 394.7, "ωB97M(2)": 401.7}, {"member": "Ni(guan)2", "note": "In ωB97M-V the triplet of Ni(guan)2 is only 15 kJ/mol higher, which is too little to be sure of its spin.", "ωB97M-V": 360.0, "PBE0-D3(BJ)": 351.0, "r²SCAN-D4": 367.2, "ωB97M(2)": 386.6}, {"member": "Pd(guan)2", "ωB97M-V": 330.2, "PBE0-D3(BJ)": 330.5, "r²SCAN-D4": 339.7, "ωB97M(2)": 362.8}, {"member": "Pt(guan)2", "ωB97M-V": 455.9, "PBE0-D3(BJ)": 451.0, "r²SCAN-D4": 439.0, "ωB97M(2)": 481.9}, {"member": "Cu(guan)2", "ωB97M-V": 282.6, "PBE0-D3(BJ)": 291.4, "r²SCAN-D4": 304.1, "ωB97M(2)": 271.3}, {"member": "Zn(guan)2", "ωB97M-V": 381.2, "PBE0-D3(BJ)": 363.4, "r²SCAN-D4": 353.6, "ωB97M(2)": 384.6}, {"member": "Ge(guan)2", "ωB97M-V": 294.6, "PBE0-D3(BJ)": 275.9, "r²SCAN-D4": 262.8, "ωB97M(2)": 299.3}, {"member": "Sn(guan)2", "ωB97M-V": 301.0, "PBE0-D3(BJ)": 283.8, "r²SCAN-D4": 271.7, "ωB97M(2)": 305.9}], "agreement": {"margin": 4.0, "all methods": {"on_each_member's_sign": {"agree": 15, "disagree": 0}, "on_each_pair's_order": {"agree": 92, "disagree": 8, "too_close_to_tell": 5}}, "PBE0-D3(BJ) against ωB97M-V": {"on_each_member's_sign": {"agree": 15, "disagree": 0}, "on_each_pair's_order": {"agree": 97, "disagree": 4, "too_close_to_tell": 4}, "mean_difference": -14.9, "mean_absolute_difference_as_percent_of_the_mean_size": 4.2, "mean_absolute_difference_in_changes_between_members_as_percent_of_their_mean_size": 20.6}, "r²SCAN-D4 against ωB97M-V": {"on_each_member's_sign": {"agree": 15, "disagree": 0}, "on_each_pair's_order": {"agree": 93, "disagree": 6, "too_close_to_tell": 6}, "mean_difference": -20.6, "mean_absolute_difference_as_percent_of_the_mean_size": 6.7, "mean_absolute_difference_in_changes_between_members_as_percent_of_their_mean_size": 31.9}, "ωB97M(2) against ωB97M-V": {"on_each_member's_sign": {"agree": 15, "disagree": 0}, "on_each_pair's_order": {"agree": 97, "disagree": 3, "too_close_to_tell": 5}, "mean_difference": 0.507, "mean_absolute_difference_as_percent_of_the_mean_size": 3.8, "mean_absolute_difference_in_changes_between_members_as_percent_of_their_mean_size": 28.7}}}]}